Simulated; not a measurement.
{"formula": "CaZn3O4", "space_group": "Amm2", "property": "Pockels effect", "method": {"name": "r²SCAN perturbation theory for χ⁽²⁾, the Raman tensors, the Born charges and the vibrations at Γ, in a clamped cell at 0 K and at low optical frequency", "program": "The DFT code, with our own scripts for combining those by Veithen, Gonze and Ghosez's formula", "known_error": "In our tests of χ⁽²⁾, from which the electrons' part follows, on 17 crystals with gaps over 1.5 eV in r²SCAN, a main entry was typically 15% from the one measured with infrared light and at worst 3 times it, in NaNO₂, and small entries were far rougher."}, "notes": ["The electrons' response keeps r²SCAN's own gap, which is about 1.7 eV on its k-mesh, though a mesh can miss the band edges. The electrons' part of r doesn't rest on the vibrations, and is given for its own best directions.", "r²SCAN can make the gap of an oxide of Zn far too narrow and the electrons' response too large, as in our tests it made ZnO's d₃₃ three times what Zu et al. (arXiv:2304.14532) measured.", "The remaining notes are on the crystal's structure and ground state.", "The gap of an oxide of Zn, Cd, In or tetravalent Sn in r²SCAN is often half the real one."], "caution": "Some of these results are doubtful; see the notes after them.", "structure": {"cell": {"a": 3.318, "b": 7.494, "c": 8.043}, "sites": [["Ca", "2a", 0, 0, 0], ["Zn", "2a", 0, 0, 0.3939], ["Zn", "4e", 0.5, 0.202, 0.6757], ["O", "2b", 0.5, 0, 0.2429], ["O", "2b", 0.5, 0, 0.8198], ["O", "4d", 0, 0.2042, 0.5461]], "relaxed_in": "r²SCAN", "starting_structure": "a calculated one from the Alexandria database"}, "values": {"largest_r_pm_per_V": null, "largest_n3r_pm_per_V": null, "largest_n3r_over_the_permittivity_along_the_field_pm_per_V": null, "largest_electrons_part_pm_per_V": 1.34, "refractive_indices_for_light_polarised": {"along a": 2.046, "along b": 2.067, "along c": 2.012}}, "ground_state": {"method": "r²SCAN", "program": "dft", "energy_above_hull_meV_per_atom": 97, "magnetic_order": "none"}, "notes_on_the_results": {"notes": ["No r is given. A vibration at Γ is imaginary, at 49i cm⁻¹, so in r²SCAN the crystal would distort, unless zero-point motion or heat holds it. The ions' response is given only at a minimum. That vibration's kinetic energy is 51% O and 47% Zn. Moving the atoms along the vibration at 49i cm⁻¹ would lower the space group to Pm."]}, "run_times": {"this_property": ["r²SCAN DFPT Raman tensors and χ⁽²⁾ with their ground state (8 atoms, 175 k-points, 832-point k-mesh for the density and further k-points of its own for the field's response): 5.9 min on 16 vCPUs (Intel Xeon).", "r²SCAN DFPT Γ-point phonons, permittivity and Born charges with their ground state (8 atoms, 144 k-points, further k-points of its own for the field's response): 53 s on 16 vCPUs (Intel Xeon).", "Together these used 1.8 vCPU-hours."]}}